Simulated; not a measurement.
{"formula": "KBH4", "space_group": "P4_2/nmc", "property": "point defect", "of": {"defect": "Na on K's site"}, "method": {"name": "r²SCAN supercell at one k-point, searched from several starting structures in PBEsol, corrected for its size, and set against HSE06's band edges", "program": "VASP 6.6.1, with our DFT code for the band edges and the permittivity, and pydefect 0.10.1 for the correction"}, "notes": ["Charges from +2 to −2 were calculated, in a supercell of 96 atoms whose images lie 11.4 Å apart. There, at one mean-value k-point, away from Γ, VASP relaxed 16 defect structures with PBEsol, and then, with r²SCAN, the best at each charge that the defect held. A relaxation stops, often at its first step in the second functional, once it is predicted to gain under 4 meV more in the first or 8 meV in the second, and that gain is counted. One that runs out of steps may have up to 50 meV left. The size correction (after Kumagai and Oba) uses a static permittivity of 4.2 to 4.6 by axis.", "An electron that might trap itself beside it wasn't sought. Only the nearest neighbours are listed, so longer bonds may be left out.", "The remaining notes are on the crystal's structure and ground state.", "The gap in r²SCAN is typically 20 to 30% too narrow, by our tests."], "caution": "Some of these results are doubtful; see the notes after them.", "values": {"stable_charges": null, "transition_levels": null, "formation_energy_with_fermi_level_at_valence_band_top_eV": null, "formation_energy_with_fermi_level_in_mid_gap_eV": null}, "structure": {"origin_choice": 2, "cell": {"a": 4.676, "c": 6.555}, "sites": [["K", "2a", 0.75, 0.25, 0.75], ["B", "2b", 0.75, 0.25, 0.25], ["H", "8g", 0.25, 0.5362, 0.6423]], "relaxed_in": "r²SCAN", "starting_structure": "a measured one, of the deuterated compound, from the Crystallography Open Database"}, "ground_state": {"method": "r²SCAN", "program": "our DFT code", "energy_above_hull_meV_per_atom": 0, "magnetic_order": "none"}, "notes_on_the_results": {"notes": ["The band edges are HSE06's, by our DFT code, 7.4 eV apart. Aligned by the mean electrostatic potential, HSE06's valence-band top lies 0.56 eV below r²SCAN's, and its conduction-band bottom 0.30 eV above r²SCAN's, whose gap is 6.54 eV with the supercell's settings. Unless it is said below, a deep level stays put while those edges move, so its depth changes by that edge's shift.", "The defect's levels aren't settled, since at a charge of +2 the whole cell rearranged. Started from the same rearrangement, the perfect supercell gains nothing that matters in PBEsol, so the rearrangement is the defect's own, and reaches too far for this cell.", "The study goes on without counting those runs of the defect, so none of the numbers below is settled. As the Fermi level rises through the gap, the defect's charge goes from +1 to 0. (+1/0) lies 1.64 eV above the valence-band top and 5.76 eV below the conduction-band bottom: its hole traps itself on and around one B (one with 4 H neighbours). That comes from the closed shell's own orbital, counted from the band edge, which avoids the self-interaction that spreads such a carrier. This level moves with that edge, so HSE06's shift is no part of its depth. This study doesn't try the perfect crystal, which may trap a hole as deeply by itself.", "At a charge of 0, it has 12 H at 2.60 to 2.68 Å and 6 B at 3.11 to 3.20 Å, where K had 12 H at 2.76 to 2.79 Å and 6 B at 3.28 to 3.31 Å. At a charge of +1 the defect has the trapped hole. 45% of its orbital is on one B, with 41% in all on two H nearby. The B's 4 bonds to H, of 1.23 Å, change by between −0.04 and +0.04 Å. The B moves 0.28 Å relative to those neighbours. Of the atoms that hold it, two H close from 2.00 to 1.25 Å.", "Formation energy, not settled: 0.56 eV with the Fermi level in mid-gap (−1.08 eV at the valence-band top and 0.56 eV at the conduction-band bottom), with chemical potentials, counted from the elements at 0 K, of 0.00 eV for Na and 0.00 eV for K, in equilibrium with elemental K, solid KNa₂ from the Materials Project and solid KB₃H from our own calculations. By these energies the crystal can't form from H₂ at 1000 K and 1 bar (−0.71 eV for H), so the growth that needs the least of that gas is taken, whether or not it is the best. Where the energy is below zero, the defect would form until it had moved the Fermi level.", "At a charge of +1 the defect can capture an electron from the conduction-band bottom, which frees 5.76 eV. Its luminescence isn't settled, since its levels aren't, so these numbers are only for information. The atoms then move, by 3.8 amu^½ Å in mass-weighted distance, and give 2.26 eV to phonons, so the emission peaks at 3.50 eV. Of that relaxation, 0.38 eV is the correction for the cell's size, mostly for the ions' polarisation beyond it. The motion and its forces are only those within the cell. By the forces that set off that motion, the phonons' mean energy is 120 meV, and so the Huang–Rhys factor is 19. That makes the band 1.23 eV wide at half its height in the cold, and 1.24 eV at 300 K. The two states' parabolas cross 1.4 eV up, which is the classical barrier to capture without light. Any error in HSE06's gap passes into these energies.", "At a charge of +2 at least one starting structure didn't settle, or rearranged the whole cell, and is left out.", "These further numbers aren't settled. A state at a charge of +2 isn't counted, since the whole cell rearranged. If it is counted, then by r²SCAN's own states, at +2, +1 and 0, without the trapped one, (+2/0) lies 1.90 eV above the valence-band top."], "on_the_method": {"known_error": "This sort of defect wasn't checked systematically, but donors' levels deeper than 0.1 eV were 0.4 eV from measured ones on average, and anion vacancies' 0.6 eV; formation energies were 0.5 eV off for Schottky and Frenkel pairs, nearly all in halides, and a like calculation of neutral oxygen vacancies was 0.8 eV off."}}, "run_times": {"this_property": ["Our DFT code, r²SCAN single point (12 atoms, 64 k-points): 6 s on 4 vCPUs (AMD EPYC).", "Our DFT code, HSE06 single point with band energies (12 atoms, 32 k-points, bands at 2 k-points): 12 s on 16 vCPUs (AMD EPYC).", "Our DFT code, r²SCAN single point with band energies (12 atoms, 180 k-points, bands at 4 k-points): 8 s on 4 vCPUs (AMD EPYC).", "Our DFT code, r²SCAN DFPT Γ-point phonons, permittivity and Born charges with their ground state (12 atoms, 64 k-points, further k-points of its own for the field's response): 12 s on 16 vCPUs (AMD EPYC).", "pydefect, finite-size charge corrections, 24 runs: 2 to 4 s each on 4 vCPUs, summing to 57 s.", "Its runs, timed or not, include those on the perfect crystal, and any on an element, but not those behind its hull of competing phases."]}}